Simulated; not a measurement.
{"formula": "TlTbTe2", "space_group": "R-3m", "property": "electric field gradients and quadrupole couplings", "method": {"name": "r²SCAN+rVV10", "program": "our DFT code", "known_error": "In our tests on 74 crystals, 83 quadrupole couplings of various elements lay typically 10% from the measured ones, and within 25% four times in five, though small ones can be far off."}, "notes": ["The gradients are for atoms at rest. Vzz is the tensor's principal value of largest size.", "Spin–orbit coupling is left out, which can move the gradients at and beside Tl and Te. In our tests it moved some heavy elements' by next to nothing, and Bi's in Bi₂Se₃ by over half.", "We haven't compared a gradient at Tl with measurement, so the known error doesn't cover it.", "The remaining notes are on the crystal's structure and ground state.", "Tb is calculated as trivalent, with its 4f electrons held in the core, so their moment and levels are left out. Its PAW file is pslibrary's, regenerated with an added f projector that was set by agreement with VASP.", "Without spin–orbit coupling, a narrow gap in r²SCAN+rVV10 of a compound of Sb, Te, Hg or Tl can be too wide as well as too narrow.", "With spin–orbit coupling a gap in r²SCAN+rVV10 is usually too narrow, so it needn't be nearer the real one than the gap without.", "The ground state's values with spin–orbit coupling are our DFT code's without it, plus the changes that VASP finds in r²SCAN, since our DFT code can't add it with our PAW files that hold 4f electrons in the core."], "caution": "The crystal's structure or ground state is in some doubt; see the notes after the results.", "structure": {"cell": {"a": 4.416, "c": 24.267}, "sites": [["Tl", "3a", 0, 0, 0], ["Tb", "3b", 0, 0, 0.5], ["Te", "6c", 0, 0, 0.2388]], "relaxed_in": "r²SCAN+rVV10", "starting_structure": "a calculated one from the Materials Project"}, "values": {"sites": {"Tl": {"Vzz_1e21_V_per_m2": -3.12, "asymmetry": 0.0}, "Tb": {"Vzz_1e21_V_per_m2": null}, "Te": {"Vzz_1e21_V_per_m2": 3.46, "asymmetry": 0.0, "Vzz_axis": "along c"}}}, "ground_state": {"method": "r²SCAN+rVV10", "program": "our DFT code", "energy_above_hull_meV_per_atom": 0, "magnetic_order_without_4f_moments": "none"}, "notes_on_the_results": {"notes": ["In 10²¹ V/m², Vzz comes out as −0.86 (asymmetry 0.00) at Tb. That isn't given as a value, since the 4f electrons are frozen as a round shell, which leaves out their own gradient.", "By Löwdin's projections, Te's p orbital along the axis of Vzz holds 1.50 electrons, and the two across it 1.54 each on average. These counts move charge from anions to cations, so they compare only between sites with like neighbours, and to about 0.03 electron. In our tests an imbalance of under 0.2 electron followed the gradient poorly.", "The remaining notes are on the crystal's structure and ground state.", "The ground state's band edges weren't searched for again with spin–orbit coupling, so its gap with that may be too wide."]}, "run_times": {"this_property": ["Our DFT code, r²SCAN+rVV10 single point with electric field gradients (4 atoms, 338 k-points): 11 s on 4 vCPUs (Intel Xeon).", "Our DFT code, r²SCAN+rVV10 single point (4 atoms, 338 k-points): 13 s on 4 vCPUs (AMD EPYC).", "Together these used 96 vCPU-seconds."]}}